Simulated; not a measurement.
{"step": "MoOCl3* → MoOCl2* + Cl*", "covered_by": "H*, 12 in the cell, or 10.7 a nm²", "face": "Mo(110)", "about": "Part of a network of reactions for the thermal atomic layer deposition of Mo on itself. The slab was cut from the crystal at rev-vdW-DF2's lattice (a = 3.149 Å), and is 6.7 Å thick, with its lowest 50% of atoms held. In rev-vdW-DF2's tests of this slab with Cl, CO and an adatom, a finer k-mesh than the energies' moved an energy of adsorption by up to 0.03 eV (1.5%), a wider cell (where the site was the same) by 0.02 eV (0.8%), and more held layers by 0.02 eV (0.9%), where the percentages are of those energies' mean size. ", "method": "Plane-wave PAW DFT in our DFT code. rev-vdW-DF2 made the structures and vibrations, from starts that learned potentials proposed, and r²SCAN+rVV10, optB88-vdW and RPBE are single points on those structures. optB88-vdW is close kin to rev-vdW-DF2, so their agreement shows little. RPBE has no dispersion, so it binds large fragments too weakly, to the slab and to each other. A star marks what is adsorbed. Energies are electronic, with no zero-point energy unless they say so. PET-MAD ran with D3 dispersion. The slab is Mo64, with its lowest 32 atoms held, in a cell of 1.12 nm² by 25 Å, with a dipole correction. Its k-mesh is 2×2 shifted for structures and 3×3 for energies, which are extrapolated from a Gaussian smearing of 0.2 eV. Each energy had a search for lower electronic states. rev-vdW-DF2's also tested for a magnet, and the other methods have spin only where it found one. In a bond or a structure the slab's atoms are marked (s) and the layer's (l), and z is from the slab's highest atom under the layer alone. Atoms count as bonded within 1.22 times the sum of their covalent radii plus 0.1 Å, and hollows of different stacking aren't told apart. Wavenumbers are with the slab held still, so by the reduced mass the stretch of a bond to one of its atoms is too low, by up to about half where that atom is much the lighter. The layer is held still too, so the stretch of a heavy atom's bond to one of its light atoms can be several times too low. The layer's copies are spectators, and whatever the equation names is added to them. Every structure has that same count, which stay whole on the slab but are arranged anew, and its energy is taken against the layer alone, as its own search arranged it, which needn't be the lowest way. What is added can squeeze the spectators into the rest of a small cell, which can cost more than on a wide face at this coverage. Only a metal atom that is added, bare or in a complex, may bond to spectators, and not if one of its ligands is their like. Any other bond to one counts as another species, and so as another step. Whether such a layer would form, or last at a process's temperature, isn't tested here. Each reactant and product is at its lowest found, in a cell of its own with the whole layer. But MoOCl3* was sought by landing the free molecule, so a lower form may lie behind a barrier. A path may pass through such a form, and the values still count from the given one.", "the_layer_alone_in_rev-vdW-DF2": {"copies_by_their_bonds": {"H to 3 Mo": 12}}, "search": "The learned potential PET-MAD began 18 scans and 40 guesses with the bonds half made, tried tops in 64 further arrangements of the spectators, and refined the lowest. DFT tried 2 of its lowest paths, and a lower one may exist. Moves between sites, of the spectators too, are taken to be faster than the step.", "known_errors": ["Against 15 barriers of small molecules on Ru, Rh, Ir and NiAl, derived from measurements (three are those of functionals that match molecular beams, one of them RPBE), the mean absolute error was 0.41 eV (46% of the mean size) in rev-vdW-DF2, 0.50 (55%) in r²SCAN+rVV10, 0.35 (39%) in optB88-vdW and 0.16 (18%) in RPBE. On average rev-vdW-DF2 put the 7 from the gas 0.56 eV (77%) too low, the 5 splittings on the surface 0.29 eV (31%) too low and the 3 recombinations 0.28 eV (22%) too high. In rev-vdW-DF2, 29 differences between them of over 0.2 eV (0.87 on average) were 58% off, and 86% had the right sign. So rev-vdW-DF2 missed our pass mark (0.2 eV and 25%, with differences under 50% off and 85% right in sign). RPBE met it. Trends between faces are barely tested. No measured case had a halogen, a precursor or a large ligand, or was on Mo or a silicide.", "In all 26 whole reactions that were checked against tabulated enthalpies (of metal halides, carbonyls and RuO₄), all four methods put the way from the gaseous precursor to the film too far uphill, by a mean 1.6 to 1.9 eV a molecule (47% to 57% of the mean size). Their spread doesn't show this error, and how it's shared among the steps is unknown.", "That check is of clean faces. Among spectators only two values were checked, water's binding among O on Ru and CO's barrier to burning among O on Rh (with 0.44 of a layer, against the measured 0.5), and the mean absolute error was 0.18 eV (20% of the mean size) in rev-vdW-DF2, 0.33 (37%) in r²SCAN+rVV10, 0.18 (21%) in optB88-vdW and 0.27 (30%) in RPBE. These are too few for a pass.", "A lower arrangement may exist. A fragment that is no step's reactant has seldom had such a start.", "Of 161 random states and tops on covered faces, a search twice as long from another seed found one lower by over 0.1 eV for 29 (18%), by 1.12 eV at most, and only a higher one for 25. It found one for 1 of the 2 that had none.", "In 14 random cases with no spin in the narrower cells, VASP's r²SCAN+rVV10 gave the saddles' heights over their two ends within 0.008 eV of this program's on average (1.0% of their mean size), and 0.04 eV at worst."], "outcome": "The top is a saddle that was converged on DFT's forces, with a negative curvature along its mode. DFT relaxations from its two sides gave the structures before and after it. Those could stop at 0.05 eV/Å, so either may be a shelf and no true minimum.", "top_above_the_reactants_eV": {"covered": {"rev-vdW-DF2": 0.27, "r²SCAN+rVV10": 0.33, "optB88-vdW": 0.24, "RPBE": 0.11, "range": "0.22 eV, 93% of their mean size (0.09 eV without RPBE)"}, "clean": {"rev-vdW-DF2": 0.2, "r²SCAN+rVV10": 0.24, "optB88-vdW": 0.18, "RPBE": 0.17}}, "top_above_the_free_molecule_eV": {"covered": {"rev-vdW-DF2": -4.08, "r²SCAN+rVV10": -4.4, "optB88-vdW": -4.0, "RPBE": -1.92, "range": "2.48 eV, 69% of their mean size (0.40 eV without RPBE)", "signs": "agree"}, "clean": {"rev-vdW-DF2": -5.16, "r²SCAN+rVV10": -5.58, "optB88-vdW": -5.1, "RPBE": -3.01}}, "rise_of_the_top_from_the_clean_face_eV": {"rev-vdW-DF2": 1.08, "r²SCAN+rVV10": 1.17, "optB88-vdW": 1.11, "RPBE": 1.08, "range": "0.09 eV, 8% of their mean size (0.09 eV without RPBE)", "signs": "agree"}, "entrance": "PET-MAD pressed the molecule through the layer onto the slab and lifted it off in several ways, and DFT relaxed only the highest point of the lowest one or two, with the height of its centre held and springs that keep its bonds from stretching far, which can raise it. A point whose layer then moved by over 0.8 Å is passed over, so the easiest way in may be lower. It lay 2.6 Å from the slab, and at -0.98 eV against the free molecule in rev-vdW-DF2. So no clear barrier over the gas was seen, but the potential may hide one further in. In rev-vdW-DF2 it takes 0.5 eV/Å to hold it there, so it's on a steep slope, and the top lies elsewhere.", "rates": {"about": "By transition-state theory, at kT/h over the highest in free energy of the top and the two sides, with no tunnelling, diffusion or count of equivalent paths. Where two fragments meet, a constant is per site, and is to be multiplied by both coverages. The adsorbate's atoms vibrate harmonically on a rigid slab, with imaginary modes and those under 50 cm⁻¹ raised to that, which understates the entropy of what is loosely bound. They leave out the layer's own vibrations and the entropy of its arrangements. The products apart have no energy here, so no rise to them is counted.", "°C": [200, 300, 400], "forward": {"rev-vdW-DF2_zero_point_change_to_the_top_eV": -0.01, "rev-vdW-DF2_prefactor_over_the_top_at_300_°C_per_s": "7.0e+12", "log10_rate_constant_per_s": {"rev-vdW-DF2": [10.0, 10.6, 10.9], "r²SCAN+rVV10": [9.4, 10.1, 10.5], "optB88-vdW": [10.4, 10.8, 11.1], "RPBE": [11.8, 12.0, 12.1], "range": [2.4, 1.9, 1.6], "range_without_RPBE": [1.0, 0.7, 0.6]}}, "from_the_gas": {"about": "Of an ideal gas that is trapped at every collision, and then either leaves or takes this step, on 15 sites a nm². It assumes a free way to where the path begins, which may be a ready hole in the layer, so the real chance may be orders of magnitude lower.", "collisions_per_site_and_s_at_10_Pa": [5500.0, 5000.0, 4600.0], "log10_chance_per_collision_if_the_way_in_is_free": {"rev-vdW-DF2": [0.0, 0.0, 0.0], "r²SCAN+rVV10": [0.0, 0.0, 0.0], "optB88-vdW": [0.0, 0.0, 0.0], "RPBE": [0.0, 0.0, 0.0], "range": [0.0, 0.0, 0.0], "range_without_RPBE": [0.0, 0.0, 0.0]}}}, "in_rev-vdW-DF2": {"apart": {"MoOCl3*": "Mo to 4 Mo; Cl to 1 Mo; Cl to 3 Mo; Cl to 2 Mo; O to 3 Mo"}, "along_the_path": {"before": {"eV_against_the_top_on_the_structures_mesh": -0.24, "parting_Mo1–Cl3_Å": 2.57, "bonded": "Mo to 4 Mo; Cl to 1 Mo; Cl to 3 Mo; Cl to 2 Mo; O to 3 Mo"}, "top": {"eV_against_the_top_on_the_structures_mesh": 0.0, "parting_Mo1–Cl3_Å": 2.76, "bonded": "Mo to 3 Mo; Cl to 3 Mo; Cl to 2 Mo; O to 2 Mo"}, "after": {"eV_against_the_top_on_the_structures_mesh": -0.25, "parting_Mo1–Cl3_Å": 3.38, "bonded": "Mo to 4 Mo; Cl to 3 Mo; Cl to 2 Mo; O to 2 Mo"}}, "at_the_top": {"bonds_to_the_slab_Å": {"Mo1–Mo(s)": [2.52, 2.56, 2.9], "Cl3–Mo(s)": [2.52, 2.6, 2.78], "Cl4–Mo(s)": [2.55, 2.68], "O5–Mo(s)": [2.06, 2.14]}, "own_bonds_Å": {"Mo1–Cl2": 2.3, "Mo1–Cl3": 2.76, "Mo1–Cl4": 2.54, "Mo1–O5": 1.99}, "bader_charge_e": -1.64, "bader_charges_e": {"Mo1": 1.04, "Cl2": -0.53, "Cl3": -0.56, "Cl4": -0.54, "O5": -1.05}, "work_function_eV": {"the_layer_alone": 4.84, "with_it": 4.99}, "wavenumbers_cm-1": "34i 60 66 82 122 138 162 184 197 217 233 297 362 387 509", "to_the_nearest_spectators_Å": ["O5–H(l) 2.47", "Cl4–H(l) 2.62", "O5–H(l) 2.81"], "structure_Å": "Mo1 0.00 0.00 2.04; Cl2 1.28 1.37 3.37; Cl3 2.12 -1.77 2.04; Cl4 -1.15 -2.25 2.29; O5 -1.89 0.46 1.59; Mo(s) 0.91 -1.06 -0.05; Mo(s) 0.03 1.49 -0.04; Mo(s) -1.88 -1.10 0.13; Mo(s) 1.82 -3.63 0.00; Mo(s) 3.61 -1.11 0.01; Mo(s) -0.91 -3.63 0.00; Mo(s) -2.75 1.50 0.04; H(l) -4.31 0.50 1.10; H(l) -3.47 -2.08 1.08; H(l) -2.36 3.18 1.10"}}, "doubts": ["Some of these results are doubtful; see the notes after them."], "notes_on_the_results": {"doubts": ["On PET-MAD 8 of 56 starts of MoOCl3* broke up, so it may split where it reaches the slab, as most of those starts put it in a ready hole in the layer. Its state is only the lowest that stayed whole.", "In rev-vdW-DF2 1 of 5 starts of MoOCl3* on the clean face didn't stay as they were. The lowest of those became MoOCl2* + Cl*, 0.23 eV below the given state, which may be short-lived.", "On PET-MAD 60 of 64 starts of MoOCl3* on the clean face broke up, so it may split as it lands. Its state is only the lowest that stayed whole."]}, "run_times": ["a search for a fragment's layers with the learned potential PET-MAD (90 atoms): 822 s on 16 vCPUs (AMD EPYC).", "anneals by molecular dynamics, and relaxations with a learned potential, and not DFT (76 atoms): 95 s on one shared H100.", "relaxations with a learned potential, and not DFT (76 atoms): 1 s on one shared H100.", "rev-vdW-DF2 relaxation of a slab in our DFT code, 4 runs (76 atoms): 32 to 35 s each on 16 vCPUs (AMD EPYC).", "rev-vdW-DF2 single point on a slab in our DFT code, with a search for lower electronic states, 4 runs (76 to 81 atoms): 19 to 762 s each on 16 vCPUs (AMD EPYC, Intel Xeon).", "a search for a fragment's poses with the learned potential PET-MAD (69 atoms): 358 s on 16 vCPUs (AMD EPYC).", "a search for a step's saddles with the learned potential PET-MAD, 2 runs (69 to 81 atoms): 484 to 1,451 s each on 16 vCPUs (AMD EPYC, Intel Xeon).", "a search for a fragment's poses among spectators with the learned potential PET-MAD (81 atoms): 523 s on 16 vCPUs (AMD EPYC).", "rev-vdW-DF2 search for a saddle and its ends in our DFT code, with the learned potential PET-MAD choosing the steps (81 atoms): 1,073 s on 16 vCPUs (AMD EPYC).", "r²SCAN+rVV10 single point on a slab in our DFT code, with a search for lower electronic states, 2 runs (76 to 81 atoms): 164 to 340 s each on 16 vCPUs (AMD EPYC, Intel Xeon).", "optB88-vdW single point on a slab in our DFT code, with a search for lower electronic states, 2 runs (76 to 81 atoms): 36 to 64 s each on 16 vCPUs (AMD EPYC, Intel Xeon).", "RPBE single point on a slab in our DFT code, with a search for lower electronic states, 2 runs (76 to 81 atoms): 33 to 59 s each on 16 vCPUs (AMD EPYC, Intel Xeon).", "rev-vdW-DF2 force constants of an adsorbate by finite differences in our DFT code (81 atoms): 480 s on 16 vCPUs (AMD EPYC)."]}